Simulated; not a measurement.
{"material": "amorphous Ti₀.₉Be₀.₁O₁.₉ on GaN", "family": "amorphous insulators on GaN and silicon carbide", "design": {"channel": "GaN", "host": "Ti", "guest": "Be", "share": 0.1, "nitrogen": 0}, "what": "one periodic stack of amorphous Ti₀.₉Be₀.₁O₁.₉ and GaN(0001), with two interfaces", "formula": "Be4Ga120Ti35H18N120O83", "method": "Quenched from the melt with the learned potential PET-MAD, and partly relaxed in r²SCAN with the channel's inner planes held. The barriers use this stack's line-up, HSE06 edges for the channel, and dielectric-dependent PBE0 edges for the vibrating glass. The channel is two mirrored halves, whose backs are capped with hydrogen and face each other across a gap.", "check_against_measurements": {"summary": "Barriers for holes were compared with 18 photoemission values from three groups, mostly of simple oxides on GaN. A change of insulator within one group's values was 0.63 eV off, against 1.03 eV for predicting no change, but among the metal oxides alone it was hardly better than predicting no change. Barriers for electrons failed the same check (1.6 eV off, no better than no change), and oxynitrides, the interface's own dipole and the other properties are unchecked.", "properties": {"barrier for holes": {"bar": "missed, with an error in a change of 0.63 eV, where 0.5 was allowed and predicting no change gives 1.03", "least_change_taken_as_resolved": "0.65 eV"}}, "failed": {"barrier for electrons": "an error in a change of 1.63 eV, against a bar of 0.50 and 1.60 for predicting no change"}}, "known_limit": "Against 12 measured cases on GaN and SiC, ten of this method's conduction edges were within about 0.8 eV, as often high as low. MgO's was about 3 eV too low, and that of an oxide of Al and Ti 1.5 eV too high. So a change in the barrier for electrons between insulators was no better than predicting none.", "caveats": ["By our own rule, a cell is partly crystallised if its cations' strongest Bragg peak is over half a perfect crystal's. Glassy ones have 0.15 to 0.4 of it, and some lie between.", "The hybrid's gaps of these glasses can miss those of real films by about 2 eV either way. Silica's is 9.9 eV against a measured 8.9 (Afanas'ev and Stesmans, 2000), and MgO's barriers on GaN are 2.3 eV for holes and 0.1 for electrons, against a measured 1.2 and 2.8 (Supardan and colleagues, 2019)."], "against_photoemission": "This very pair wasn't compared. In the check's TiO₂ on GaN, the insulator's conduction edge over the channel's valence edge is 0.53 eV above one group's measured value, and the barrier for holes is 0.34 eV above one group's measured value. This design may miss by another amount.", "quench_ps": 13.8, "partly_crystallised": false, "strongest_bragg_peak_of_the_cations": 0.266, "barriers_ev": {"electrons": 0.495, "holes": 1.091}, "r2scan_gap_at_one_k_point_ev": 2.3, "largest_force_left_ev_angstrom": 0.094, "structure_from_learned_potential": {"lattice_angstrom": [[9.567, 5.524, 0.0], [-9.567, 5.524, 0.0], [0.0, 0.0, 46.026]], "sites_fractional": [["Ga", 0.0012, 0.5019, 0.6098], ["Ga", 0.164, 0.8316, 0.6094], ["Ga", 0.9998, 1.0, 0.6081], ["Ga", 0.1646, 0.3303, 0.6111], ["Ga", 0.3296, 0.662, 0.6092], ["Ga", 0.3349, 0.1701, 0.6093], ["Ga", 0.5016, 0.5, 0.6091], ["Ga", 0.6674, 0.8335, 0.6092], ["Ga", 0.4987, 0.9997, 0.6122], ["Ga", 0.6673, 0.3353, 0.6091], ["Ga", 0.8332, 0.6669, 0.608], ["Ga", 0.8318, 0.1698, 0.6098], ["N", 0.1663, 0.6666, 0.595], ["N", 0.3323, 0.0003, 0.5971], ["N", 0.1658, 0.1667, 0.5956], ["N", 0.332, 0.4949, 0.596], ["N", 0.4982, 0.8318, 0.5972], ["N", 0.5022, 0.3343, 0.5949], ["N", 0.6658, 0.6664, 0.595], ["N", 0.8333, 0.0038, 0.5958], ["N", 0.6632, 0.1657, 0.596], ["N", 0.8354, 0.5011, 0.5952], ["N", 0.9989, 0.8343, 0.5948], ["N", 0.002, 0.335, 0.5962], ["Ga", 0.1663, 0.6664, 0.5531], ["Ga", 0.3336, 0.0001, 0.554], ["Ga", 0.1668, 0.1673, 0.5533], ["Ga", 0.3329, 0.4988, 0.5535], ["Ga", 0.4996, 0.8334, 0.554], ["Ga", 0.5006, 0.3336, 0.553], ["Ga", 0.6663, 0.6664, 0.5529], ["Ga", 0.8334, 0.0008, 0.5533], ["Ga", 0.6658, 0.1662, 0.5536], ["Ga", 0.8339, 0.5, 0.553], ["Ga", 0.0001, 0.8335, 0.5528], ["Ga", 0.0007, 0.3337, 0.5536], ["N", 0.0, 0.5, 0.5393], ["N", 0.1667, 0.8333, 0.5393], ["N", 0.0, 0.0, 0.5393], ["N", 0.1667, 0.3333, 0.5393], ["N", 0.3333, 0.6667, 0.5393], ["N", 0.3333, 0.1667, 0.5393], ["N", 0.5, 0.5, 0.5393], ["N", 0.6667, 0.8333, 0.5393], ["N", 0.5, 0.0, 0.5393], ["N", 0.6667, 0.3333, 0.5393], ["N", 0.8333, 0.6667, 0.5393], ["N", 0.8333, 0.1667, 0.5393], ["Ga", 0.0, 0.5, 0.4967], ["Ga", 0.1667, 0.8333, 0.4967], ["Ga", 0.0, 0.0, 0.4967], ["Ga", 0.1667, 0.3333, 0.4967], ["Ga", 0.3333, 0.6667, 0.4967], ["Ga", 0.3333, 0.1667, 0.4967], ["Ga", 0.5, 0.5, 0.4967], ["Ga", 0.6667, 0.8333, 0.4967], ["Ga", 0.5, 0.0, 0.4967], ["Ga", 0.6667, 0.3333, 0.4967], ["Ga", 0.8333, 0.6667, 0.4967], ["Ga", 0.8333, 0.1667, 0.4967], ["N", 0.1667, 0.6667, 0.4828], ["N", 0.3333, 1.0, 0.4828], ["N", 0.1667, 0.1667, 0.4828], ["N", 0.3333, 0.5, 0.4828], ["N", 0.5, 0.8333, 0.4828], ["N", 0.5, 0.3333, 0.4828], ["N", 0.6667, 0.6667, 0.4828], ["N", 0.8333, 1.0, 0.4828], ["N", 0.6667, 0.1667, 0.4828], ["N", 0.8333, 0.5, 0.4828], ["N", 0.0, 0.8333, 0.4828], ["N", 1.0, 0.3333, 0.4828], ["Ga", 0.1667, 0.6667, 0.4403], ["Ga", 0.3333, 1.0, 0.4403], ["Ga", 0.1667, 0.1667, 0.4403], ["Ga", 0.3333, 0.5, 0.4403], ["Ga", 0.5, 0.8333, 0.4403], ["Ga", 0.5, 0.3333, 0.4403], ["Ga", 0.6667, 0.6667, 0.4403], ["Ga", 0.8333, 1.0, 0.4403], ["Ga", 0.6667, 0.1667, 0.4403], ["Ga", 0.8333, 0.5, 0.4403], ["Ga", 0.0, 0.8333, 0.4403], ["Ga", 1.0, 0.3333, 0.4403], ["N", 0.0, 0.5, 0.4264], ["N", 0.1667, 0.8333, 0.4264], ["N", 0.0, 0.0, 0.4264], ["N", 0.1667, 0.3333, 0.4264], ["N", 0.3333, 0.6667, 0.4264], ["N", 0.3333, 0.1667, 0.4264], ["N", 0.5, 0.5, 0.4264], ["N", 0.6667, 0.8333, 0.4264], ["N", 0.5, 0.0, 0.4264], ["N", 0.6667, 0.3333, 0.4264], ["N", 0.8333, 0.6667, 0.4264], ["N", 0.8333, 0.1667, 0.4264], ["Ga", 0.0, 0.5, 0.3839], ["Ga", 0.1667, 0.8333, 0.3839], ["Ga", 0.0, 0.0, 0.3839], ["Ga", 0.1667, 0.3333, 0.3839], ["Ga", 0.3333, 0.6667, 0.3839], ["Ga", 0.3333, 0.1667, 0.3839], ["Ga", 0.5, 0.5, 0.3839], ["Ga", 0.6667, 0.8333, 0.3839], ["Ga", 0.5, 0.0, 0.3839], ["Ga", 0.6667, 0.3333, 0.3839], ["Ga", 0.8333, 0.6667, 0.3839], ["Ga", 0.8333, 0.1667, 0.3839], ["N", 0.1667, 0.6667, 0.37], ["N", 0.3333, 1.0, 0.37], ["N", 0.1667, 0.1667, 0.37], ["N", 0.3333, 0.5, 0.37], ["N", 0.5, 0.8333, 0.37], ["N", 0.5, 0.3333, 0.37], ["N", 0.6667, 0.6667, 0.37], ["N", 0.8333, 1.0, 0.37], ["N", 0.6667, 0.1667, 0.37], ["N", 0.8333, 0.5, 0.37], ["N", 0.0, 0.8333, 0.37], ["N", 1.0, 0.3333, 0.37], ["H", 0.3333, 1.0, 0.3478], ["H", 0.1667, 0.1667, 0.3478], ["H", 0.3333, 0.5, 0.3478], ["H", 0.5, 0.8333, 0.3478], ["H", 0.6667, 0.6667, 0.3478], ["H", 0.6667, 0.1667, 0.3478], ["H", 0.8333, 0.5, 0.3478], ["H", 0.0, 0.8333, 0.3478], ["H", 1.0, 0.3333, 0.3478], ["Ga", 0.9953, 0.5074, 0.0013], ["Ga", 0.168, 0.8344, 0.0003], ["Ga", 0.9976, 0.9998, 0.9997], ["Ga", 0.1586, 0.3327, 0.0009], ["Ga", 0.3282, 0.661, 0.9991], ["Ga", 0.3371, 0.1666, 0.0003], ["Ga", 0.4931, 0.4973, 0.0012], ["Ga", 0.6648, 0.8361, 0.9988], ["Ga", 0.4947, 0.996, 0.003], ["Ga", 0.6702, 0.3375, 0.9986], ["Ga", 0.8246, 0.6642, 0.9998], ["Ga", 0.8305, 0.1666, 0.9986], ["N", 0.1682, 0.6683, 0.0147], ["N", 0.3306, 0.9994, 0.0158], ["N", 0.1667, 0.1671, 0.0128], ["N", 0.3262, 0.4964, 0.0145], ["N", 0.495, 0.8263, 0.0141], ["N", 0.5023, 0.3353, 0.0138], ["N", 0.6605, 0.6681, 0.0137], ["N", 0.8326, 0.0017, 0.014], ["N", 0.6648, 0.1667, 0.0133], ["N", 0.8294, 0.5042, 0.0155], ["N", 0.997, 0.8316, 0.0124], ["N", 0.9921, 0.3357, 0.0134], ["Ga", 0.1677, 0.6672, 0.0565], ["Ga", 0.3328, 0.9998, 0.0572], ["Ga", 0.167, 0.1665, 0.0559], ["Ga", 0.3325, 0.5001, 0.0566], ["Ga", 0.4994, 0.8313, 0.0563], ["Ga", 0.5011, 0.3336, 0.0561], ["Ga", 0.6662, 0.6673, 0.0561], ["Ga", 0.833, 0.0002, 0.0561], ["Ga", 0.6673, 0.1676, 0.056], ["Ga", 0.8326, 0.5005, 0.0569], ["Ga", 0.9996, 0.8327, 0.0557], ["Ga", 0.9983, 0.3335, 0.0562], ["N", 0.0, 0.5, 0.0703], ["N", 0.1667, 0.8333, 0.0703], ["N", 0.0, 0.0, 0.0703], ["N", 0.1667, 0.3333, 0.0703], ["N", 0.3333, 0.6667, 0.0703], ["N", 0.3333, 0.1667, 0.0703], ["N", 0.5, 0.5, 0.0703], ["N", 0.6667, 0.8333, 0.0703], ["N", 0.5, 0.0, 0.0703], ["N", 0.6667, 0.3333, 0.0703], ["N", 0.8333, 0.6667, 0.0703], ["N", 0.8333, 0.1667, 0.0703], ["Ga", 0.0, 0.5, 0.1129], ["Ga", 0.1667, 0.8333, 0.1129], ["Ga", 0.0, 0.0, 0.1129], ["Ga", 0.1667, 0.3333, 0.1129], ["Ga", 0.3333, 0.6667, 0.1129], ["Ga", 0.3333, 0.1667, 0.1129], ["Ga", 0.5, 0.5, 0.1129], ["Ga", 0.6667, 0.8333, 0.1129], ["Ga", 0.5, 0.0, 0.1129], ["Ga", 0.6667, 0.3333, 0.1129], ["Ga", 0.8333, 0.6667, 0.1129], ["Ga", 0.8333, 0.1667, 0.1129], ["N", 0.1667, 0.6667, 0.1268], ["N", 0.3333, 1.0, 0.1268], ["N", 0.1667, 0.1667, 0.1268], ["N", 0.3333, 0.5, 0.1268], ["N", 0.5, 0.8333, 0.1268], ["N", 0.5, 0.3333, 0.1268], ["N", 0.6667, 0.6667, 0.1268], ["N", 0.8333, 1.0, 0.1268], ["N", 0.6667, 0.1667, 0.1268], ["N", 0.8333, 0.5, 0.1268], ["N", 0.0, 0.8333, 0.1268], ["N", 1.0, 0.3333, 0.1268], ["Ga", 0.1667, 0.6667, 0.1693], ["Ga", 0.3333, 1.0, 0.1693], ["Ga", 0.1667, 0.1667, 0.1693], ["Ga", 0.3333, 0.5, 0.1693], ["Ga", 0.5, 0.8333, 0.1693], ["Ga", 0.5, 0.3333, 0.1693], ["Ga", 0.6667, 0.6667, 0.1693], ["Ga", 0.8333, 1.0, 0.1693], ["Ga", 0.6667, 0.1667, 0.1693], ["Ga", 0.8333, 0.5, 0.1693], ["Ga", 0.0, 0.8333, 0.1693], ["Ga", 1.0, 0.3333, 0.1693], ["N", 0.0, 0.5, 0.1832], ["N", 0.1667, 0.8333, 0.1832], ["N", 0.0, 0.0, 0.1832], ["N", 0.1667, 0.3333, 0.1832], ["N", 0.3333, 0.6667, 0.1832], ["N", 0.3333, 0.1667, 0.1832], ["N", 0.5, 0.5, 0.1832], ["N", 0.6667, 0.8333, 0.1832], ["N", 0.5, 0.0, 0.1832], ["N", 0.6667, 0.3333, 0.1832], ["N", 0.8333, 0.6667, 0.1832], ["N", 0.8333, 0.1667, 0.1832], ["Ga", 0.0, 0.5, 0.2257], ["Ga", 0.1667, 0.8333, 0.2257], ["Ga", 0.0, 0.0, 0.2257], ["Ga", 0.1667, 0.3333, 0.2257], ["Ga", 0.3333, 0.6667, 0.2257], ["Ga", 0.3333, 0.1667, 0.2257], ["Ga", 0.5, 0.5, 0.2257], ["Ga", 0.6667, 0.8333, 0.2257], ["Ga", 0.5, 0.0, 0.2257], ["Ga", 0.6667, 0.3333, 0.2257], ["Ga", 0.8333, 0.6667, 0.2257], ["Ga", 0.8333, 0.1667, 0.2257], ["N", 0.1667, 0.6667, 0.2396], ["N", 0.3333, 1.0, 0.2396], ["N", 0.1667, 0.1667, 0.2396], ["N", 0.3333, 0.5, 0.2396], ["N", 0.5, 0.8333, 0.2396], ["N", 0.5, 0.3333, 0.2396], ["N", 0.6667, 0.6667, 0.2396], ["N", 0.8333, 1.0, 0.2396], ["N", 0.6667, 0.1667, 0.2396], ["N", 0.8333, 0.5, 0.2396], ["N", 0.0, 0.8333, 0.2396], ["N", 1.0, 0.3333, 0.2396], ["H", 0.3333, 1.0, 0.2618], ["H", 0.1667, 0.1667, 0.2618], ["H", 0.3333, 0.5, 0.2618], ["H", 0.5, 0.8333, 0.2618], ["H", 0.6667, 0.6667, 0.2618], ["H", 0.6667, 0.1667, 0.2618], ["H", 0.8333, 0.5, 0.2618], ["H", 0.0, 0.8333, 0.2618], ["H", 1.0, 0.3333, 0.2618], ["Ti", 0.0059, 0.1701, 0.9346], ["O", 0.73, 0.5335, 0.7508], ["O", 0.7491, 0.111, 0.8055], ["Ti", 0.082, 0.6368, 0.7673], ["Ti", 0.9894, 0.6162, 0.8389], ["Ti", 0.7112, 0.6398, 0.831], ["O", 0.9601, 0.7545, 0.9212], ["O", 0.2732, 0.4405, 0.8376], ["O", 0.6754, 0.205, 0.6965], ["O", 0.7085, 0.8346, 0.6479], ["Ti", 0.6353, 0.8029, 0.8807], ["O", 0.6758, 0.8646, 0.9589], ["O", 0.3423, 0.8439, 0.9161], ["O", 0.142, 0.6375, 0.6943], ["O", 0.7728, 0.9356, 0.8573], ["O", 0.7056, 0.7397, 0.9105], ["O", 0.6075, 0.9264, 0.9046], ["Ti", 0.4403, 0.8379, 0.7729], ["O", 0.0045, 0.9962, 0.6493], ["O", 0.5753, 0.6216, 0.8574], ["Ti", 0.6883, 0.9159, 0.8079], ["Ti", 0.3736, 0.524, 0.8696], ["O", 0.1045, 0.2674, 0.7417], ["Ti", 0.2176, 0.2466, 0.8317], ["O", 0.2505, 0.7641, 0.7793], ["O", 0.9732, 0.7952, 0.6957], ["Be", 0.9241, 0.0387, 0.8724], ["Ti", 0.6033, 0.5636, 0.9329], ["O", 0.1096, 0.2114, 0.7999], ["O", 0.7067, 0.6719, 0.6952], ["Ti", 0.5209, 0.0312, 0.6899], ["O", 0.822, 0.1316, 0.7411], ["O", 0.8849, 0.004, 0.696], ["Be", 0.6839, 0.3128, 0.9301], ["O", 0.4997, 0.9999, 0.6517], ["Ti", 0.7459, 0.948, 0.7272], ["O", 0.985, 0.999, 0.9593], ["O", 0.0073, 0.5906, 0.9652], ["O", 0.6565, 0.4516, 0.92], ["O", 0.5961, 0.9221, 0.7081], ["O", 0.9521, 0.5679, 0.7989], ["Ti", 0.8423, 0.6967, 0.7274], ["Ti", 0.0035, 0.4295, 0.8951], ["O", 0.5081, 0.3752, 0.6955], ["O", 0.2187, 0.8597, 0.9612], ["O", 0.1224, 0.5063, 0.7495], ["O", 0.8269, 0.5116, 0.6932], ["Be", 0.2906, 0.1033, 0.7149], ["O", 0.8089, 0.8262, 0.7412], ["O", 0.4587, 0.4867, 0.9615], ["O", 0.2896, 0.0642, 0.9076], ["O", 0.4991, 0.9676, 0.9636], ["O", 0.4102, 0.7004, 0.7466], ["Ti", 0.88, 0.8476, 0.9322], ["Ti", 0.9724, 0.3173, 0.7365], ["O", 0.9376, 0.0033, 0.9062], ["Ti", 0.8295, 0.8217, 0.6703], ["O", 0.072, 0.1527, 0.8612], ["O", 0.1986, 0.2511, 0.9211], ["O", 0.2904, 0.4733, 0.6984], ["Ti", 0.6999, 0.1423, 0.7707], ["Ti", 0.2298, 0.1637, 0.8873], ["O", 0.1252, 0.3317, 0.9611], ["O", 0.5095, 0.4958, 0.6496], ["O", 0.8658, 0.6677, 0.851], ["Ti", 0.6687, 0.4976, 0.6753], ["O", 0.2838, 0.6072, 0.6472], ["Ti", 0.2097, 0.7172, 0.939], ["O", 0.3437, 0.2175, 0.6477], ["Ti", 0.0168, 0.676, 0.6744], ["Ti", 0.2826, 0.4472, 0.9336], ["O", 0.7394, 0.3773, 0.9618], ["Ti", 0.4136, 0.1376, 0.7804], ["Ti", 0.754, 0.446, 0.7794], ["O", 0.1285, 0.7937, 0.6479], ["O", 0.8294, 0.1431, 0.9574], ["Ti", 0.8137, 0.322, 0.6724], ["O", 0.004, 0.7088, 0.7463], ["O", 0.9777, 0.3437, 0.6978], ["O", 0.4448, 0.5219, 0.9102], ["O", 0.9592, 0.2474, 0.9062], ["O", 0.3825, 0.1543, 0.9628], ["O", 0.2895, 0.6199, 0.958], ["O", 0.9808, 0.4667, 0.8582], ["Ti", 0.2274, 0.2508, 0.7679], ["O", 0.0651, 0.6043, 0.9133], ["O", 0.3513, 0.3285, 0.8716], ["Ti", 0.6503, 0.0054, 0.9413], ["O", 0.834, 0.67, 0.6486], ["O", 0.4992, 0.0228, 0.7611], ["O", 0.6576, 0.9238, 0.7676], ["O", 0.4384, 0.7237, 0.8752], ["O", 0.4305, 0.9618, 0.8655], ["O", 0.1477, 0.3063, 0.6535], ["Ti", 0.8837, 0.5598, 0.9358], ["Ti", 0.0512, 0.1331, 0.6764], ["O", 0.2104, 0.4841, 0.9004], ["O", 0.608, 0.257, 0.7814], ["O", 0.8305, 0.2018, 0.649], ["O", 0.3588, 0.006, 0.8068], ["O", 0.1531, 0.7667, 0.844], ["O", 0.6888, 0.3661, 0.6491], ["O", 0.7804, 0.6596, 0.9593], ["O", 0.5834, 0.1497, 0.926], ["O", 0.9931, 0.4956, 0.6509], ["O", 0.6773, 0.4898, 0.8105], ["Be", 0.4384, 0.8629, 0.8887], ["O", 0.748, 0.7878, 0.8082], ["Ti", 0.3645, 0.3494, 0.6721], ["Ti", 0.1608, 0.5087, 0.6739], ["Ti", 0.2981, 0.9519, 0.8441], ["O", 0.2418, 0.0821, 0.8499], ["O", 0.2027, 0.161, 0.6964], ["O", 0.8477, 0.3447, 0.7629], ["O", 0.3755, 0.0388, 0.7043], ["Ti", 0.3938, 0.0438, 0.9362], ["O", 0.3478, 0.2429, 0.8005], ["Ti", 0.2961, 0.5206, 0.7371], ["O", 0.8391, 0.3958, 0.9135], ["O", 0.5025, 0.8261, 0.8104], ["O", 0.2901, 0.1334, 0.7496], ["O", 0.3542, 0.4332, 0.7616]]}, "structure_after_r2scan": {"lattice_angstrom": [[9.567, 5.524, 0.0], [-9.567, 5.524, 0.0], [0.0, 0.0, 46.026]], "sites_fractional": [["Ga", 0.003, 0.5019, 0.6098], ["Ga", 0.1658, 0.832, 0.609], ["Ga", 0.0015, 0.9998, 0.608], ["Ga", 0.1655, 0.3295, 0.6114], ["Ga", 0.3312, 0.6621, 0.6093], ["Ga", 0.3365, 0.1707, 0.6093], ["Ga", 0.5031, 0.5001, 0.6092], ["Ga", 0.6695, 0.8339, 0.6094], ["Ga", 0.5008, 0.0002, 0.6121], ["Ga", 0.6694, 0.3356, 0.6093], ["Ga", 0.8347, 0.6669, 0.608], ["Ga", 0.8332, 0.1702, 0.6097], ["N", 0.168, 0.6666, 0.595], ["N", 0.3344, 0.0011, 0.5971], ["N", 0.1673, 0.167, 0.5956], ["N", 0.3331, 0.4945, 0.5962], ["N", 0.4999, 0.8319, 0.5973], ["N", 0.5043, 0.335, 0.595], ["N", 0.6673, 0.6667, 0.5951], ["N", 0.8351, 0.0041, 0.5959], ["N", 0.6649, 0.1663, 0.596], ["N", 0.8373, 0.5013, 0.5952], ["N", 0.0003, 0.8341, 0.5947], ["N", 0.0037, 0.3352, 0.5962], ["Ga", 0.1665, 0.6663, 0.5531], ["Ga", 0.3339, 0.0003, 0.554], ["Ga", 0.1669, 0.1675, 0.5533], ["Ga", 0.3329, 0.4986, 0.5536], ["Ga", 0.4999, 0.8334, 0.554], ["Ga", 0.5009, 0.3338, 0.5531], ["Ga", 0.6665, 0.6665, 0.553], ["Ga", 0.8336, 0.001, 0.5533], ["Ga", 0.666, 0.1665, 0.5537], ["Ga", 0.8341, 0.5, 0.5531], ["Ga", 0.0001, 0.8334, 0.5528], ["Ga", 0.0011, 0.3339, 0.5537], ["N", 0.0, 0.5, 0.5393], ["N", 0.1667, 0.8333, 0.5393], ["N", 0.0, 0.0, 0.5393], ["N", 0.1667, 0.3333, 0.5393], ["N", 0.3333, 0.6667, 0.5393], ["N", 0.3333, 0.1667, 0.5393], ["N", 0.5, 0.5, 0.5393], ["N", 0.6667, 0.8333, 0.5393], ["N", 0.5, 0.0, 0.5393], ["N", 0.6667, 0.3333, 0.5393], ["N", 0.8333, 0.6667, 0.5393], ["N", 0.8333, 0.1667, 0.5393], ["Ga", 0.0, 0.5, 0.4967], ["Ga", 0.1667, 0.8333, 0.4967], ["Ga", 0.0, 0.0, 0.4967], ["Ga", 0.1667, 0.3333, 0.4967], ["Ga", 0.3333, 0.6667, 0.4967], ["Ga", 0.3333, 0.1667, 0.4967], ["Ga", 0.5, 0.5, 0.4967], ["Ga", 0.6667, 0.8333, 0.4967], ["Ga", 0.5, 0.0, 0.4967], ["Ga", 0.6667, 0.3333, 0.4967], ["Ga", 0.8333, 0.6667, 0.4967], ["Ga", 0.8333, 0.1667, 0.4967], ["N", 0.1667, 0.6667, 0.4828], ["N", 0.3333, 1.0, 0.4828], ["N", 0.1667, 0.1667, 0.4828], ["N", 0.3333, 0.5, 0.4828], ["N", 0.5, 0.8333, 0.4828], ["N", 0.5, 0.3333, 0.4828], ["N", 0.6667, 0.6667, 0.4828], ["N", 0.8333, 1.0, 0.4828], ["N", 0.6667, 0.1667, 0.4828], ["N", 0.8333, 0.5, 0.4828], ["N", 0.0, 0.8333, 0.4828], ["N", 1.0, 0.3333, 0.4828], ["Ga", 0.1667, 0.6667, 0.4403], ["Ga", 0.3333, 1.0, 0.4403], ["Ga", 0.1667, 0.1667, 0.4403], ["Ga", 0.3333, 0.5, 0.4403], ["Ga", 0.5, 0.8333, 0.4403], ["Ga", 0.5, 0.3333, 0.4403], ["Ga", 0.6667, 0.6667, 0.4403], ["Ga", 0.8333, 1.0, 0.4403], ["Ga", 0.6667, 0.1667, 0.4403], ["Ga", 0.8333, 0.5, 0.4403], ["Ga", 0.0, 0.8333, 0.4403], ["Ga", 1.0, 0.3333, 0.4403], ["N", 0.0, 0.5, 0.4264], ["N", 0.1667, 0.8333, 0.4264], ["N", 0.0, 0.0, 0.4264], ["N", 0.1667, 0.3333, 0.4264], ["N", 0.3333, 0.6667, 0.4264], ["N", 0.3333, 0.1667, 0.4264], ["N", 0.5, 0.5, 0.4264], ["N", 0.6667, 0.8333, 0.4264], ["N", 0.5, 0.0, 0.4264], ["N", 0.6667, 0.3333, 0.4264], ["N", 0.8333, 0.6667, 0.4264], ["N", 0.8333, 0.1667, 0.4264], ["Ga", 0.0, 0.5, 0.3839], ["Ga", 0.1667, 0.8333, 0.3839], ["Ga", 0.0, 0.0, 0.3839], ["Ga", 0.1667, 0.3333, 0.3839], ["Ga", 0.3333, 0.6667, 0.3839], ["Ga", 0.3333, 0.1667, 0.3839], ["Ga", 0.5, 0.5, 0.3839], ["Ga", 0.6667, 0.8333, 0.3839], ["Ga", 0.5, 0.0, 0.3839], ["Ga", 0.6667, 0.3333, 0.3839], ["Ga", 0.8333, 0.6667, 0.3839], ["Ga", 0.8333, 0.1667, 0.3839], ["N", 0.1667, 0.6667, 0.37], ["N", 0.3333, 1.0, 0.37], ["N", 0.1667, 0.1667, 0.37], ["N", 0.3333, 0.5, 0.37], ["N", 0.5, 0.8333, 0.37], ["N", 0.5, 0.3333, 0.37], ["N", 0.6667, 0.6667, 0.37], ["N", 0.8333, 1.0, 0.37], ["N", 0.6667, 0.1667, 0.37], ["N", 0.8333, 0.5, 0.37], ["N", 0.0, 0.8333, 0.37], ["N", 1.0, 0.3333, 0.37], ["H", 0.3333, 1.0, 0.3478], ["H", 0.1667, 0.1667, 0.3478], ["H", 0.3333, 0.5, 0.3478], ["H", 0.5, 0.8333, 0.3478], ["H", 0.6667, 0.6667, 0.3478], ["H", 0.6667, 0.1667, 0.3478], ["H", 0.8333, 0.5, 0.3478], ["H", 0.0, 0.8333, 0.3478], ["H", 1.0, 0.3333, 0.3478], ["Ga", 0.9966, 0.5076, 0.0012], ["Ga", 0.1694, 0.8344, 0.0], ["Ga", 0.9986, 0.9997, 0.9996], ["Ga", 0.1598, 0.3319, 0.0007], ["Ga", 0.3287, 0.6599, 0.999], ["Ga", 0.3386, 0.1663, 1.0], ["Ga", 0.4935, 0.4968, 0.0011], ["Ga", 0.6662, 0.8359, 0.9987], ["Ga", 0.4964, 0.9955, 0.0029], ["Ga", 0.6719, 0.3373, 0.9986], ["Ga", 0.8249, 0.6635, 0.9999], ["Ga", 0.8317, 0.1663, 0.9985], ["N", 0.1694, 0.6685, 0.0145], ["N", 0.3323, 0.9991, 0.0155], ["N", 0.168, 0.1666, 0.0126], ["N", 0.3268, 0.4958, 0.0144], ["N", 0.4962, 0.8256, 0.0139], ["N", 0.5035, 0.3351, 0.0136], ["N", 0.6609, 0.6674, 0.0136], ["N", 0.8337, 0.0016, 0.0139], ["N", 0.6661, 0.1664, 0.0132], ["N", 0.8308, 0.5041, 0.0154], ["N", 0.998, 0.8312, 0.0122], ["N", 0.9938, 0.3358, 0.0132], ["Ga", 0.1678, 0.6673, 0.0565], ["Ga", 0.333, 0.9998, 0.0571], ["Ga", 0.1671, 0.1665, 0.0559], ["Ga", 0.3325, 0.5, 0.0566], ["Ga", 0.4994, 0.8312, 0.0562], ["Ga", 0.5012, 0.3336, 0.056], ["Ga", 0.666, 0.6672, 0.0561], ["Ga", 0.8331, 0.0003, 0.0561], ["Ga", 0.6674, 0.1676, 0.0559], ["Ga", 0.8327, 0.5006, 0.0568], ["Ga", 0.9997, 0.8327, 0.0557], ["Ga", 0.9985, 0.3335, 0.0561], ["N", 0.0, 0.5, 0.0703], ["N", 0.1667, 0.8333, 0.0703], ["N", 0.0, 0.0, 0.0703], ["N", 0.1667, 0.3333, 0.0703], ["N", 0.3333, 0.6667, 0.0703], ["N", 0.3333, 0.1667, 0.0703], ["N", 0.5, 0.5, 0.0703], ["N", 0.6667, 0.8333, 0.0703], ["N", 0.5, 0.0, 0.0703], ["N", 0.6667, 0.3333, 0.0703], ["N", 0.8333, 0.6667, 0.0703], ["N", 0.8333, 0.1667, 0.0703], ["Ga", 0.0, 0.5, 0.1129], ["Ga", 0.1667, 0.8333, 0.1129], ["Ga", 0.0, 0.0, 0.1129], ["Ga", 0.1667, 0.3333, 0.1129], ["Ga", 0.3333, 0.6667, 0.1129], ["Ga", 0.3333, 0.1667, 0.1129], ["Ga", 0.5, 0.5, 0.1129], ["Ga", 0.6667, 0.8333, 0.1129], ["Ga", 0.5, 0.0, 0.1129], ["Ga", 0.6667, 0.3333, 0.1129], ["Ga", 0.8333, 0.6667, 0.1129], ["Ga", 0.8333, 0.1667, 0.1129], ["N", 0.1667, 0.6667, 0.1268], ["N", 0.3333, 1.0, 0.1268], ["N", 0.1667, 0.1667, 0.1268], ["N", 0.3333, 0.5, 0.1268], ["N", 0.5, 0.8333, 0.1268], ["N", 0.5, 0.3333, 0.1268], ["N", 0.6667, 0.6667, 0.1268], ["N", 0.8333, 1.0, 0.1268], ["N", 0.6667, 0.1667, 0.1268], ["N", 0.8333, 0.5, 0.1268], ["N", 0.0, 0.8333, 0.1268], ["N", 1.0, 0.3333, 0.1268], ["Ga", 0.1667, 0.6667, 0.1693], ["Ga", 0.3333, 1.0, 0.1693], ["Ga", 0.1667, 0.1667, 0.1693], ["Ga", 0.3333, 0.5, 0.1693], ["Ga", 0.5, 0.8333, 0.1693], ["Ga", 0.5, 0.3333, 0.1693], ["Ga", 0.6667, 0.6667, 0.1693], ["Ga", 0.8333, 1.0, 0.1693], ["Ga", 0.6667, 0.1667, 0.1693], ["Ga", 0.8333, 0.5, 0.1693], ["Ga", 0.0, 0.8333, 0.1693], ["Ga", 1.0, 0.3333, 0.1693], ["N", 0.0, 0.5, 0.1832], ["N", 0.1667, 0.8333, 0.1832], ["N", 0.0, 0.0, 0.1832], ["N", 0.1667, 0.3333, 0.1832], ["N", 0.3333, 0.6667, 0.1832], ["N", 0.3333, 0.1667, 0.1832], ["N", 0.5, 0.5, 0.1832], ["N", 0.6667, 0.8333, 0.1832], ["N", 0.5, 0.0, 0.1832], ["N", 0.6667, 0.3333, 0.1832], ["N", 0.8333, 0.6667, 0.1832], ["N", 0.8333, 0.1667, 0.1832], ["Ga", 0.0, 0.5, 0.2257], ["Ga", 0.1667, 0.8333, 0.2257], ["Ga", 0.0, 0.0, 0.2257], ["Ga", 0.1667, 0.3333, 0.2257], ["Ga", 0.3333, 0.6667, 0.2257], ["Ga", 0.3333, 0.1667, 0.2257], ["Ga", 0.5, 0.5, 0.2257], ["Ga", 0.6667, 0.8333, 0.2257], ["Ga", 0.5, 0.0, 0.2257], ["Ga", 0.6667, 0.3333, 0.2257], ["Ga", 0.8333, 0.6667, 0.2257], ["Ga", 0.8333, 0.1667, 0.2257], ["N", 0.1667, 0.6667, 0.2396], ["N", 0.3333, 1.0, 0.2396], ["N", 0.1667, 0.1667, 0.2396], ["N", 0.3333, 0.5, 0.2396], ["N", 0.5, 0.8333, 0.2396], ["N", 0.5, 0.3333, 0.2396], ["N", 0.6667, 0.6667, 0.2396], ["N", 0.8333, 1.0, 0.2396], ["N", 0.6667, 0.1667, 0.2396], ["N", 0.8333, 0.5, 0.2396], ["N", 0.0, 0.8333, 0.2396], ["N", 1.0, 0.3333, 0.2396], ["H", 0.3333, 1.0, 0.2618], ["H", 0.1667, 0.1667, 0.2618], ["H", 0.3333, 0.5, 0.2618], ["H", 0.5, 0.8333, 0.2618], ["H", 0.6667, 0.6667, 0.2618], ["H", 0.6667, 0.1667, 0.2618], ["H", 0.8333, 0.5, 0.2618], ["H", 0.0, 0.8333, 0.2618], ["H", 1.0, 0.3333, 0.2618], ["Ti", 0.0072, 0.1676, 0.9342], ["O", 0.7414, 0.5321, 0.7505], ["O", 0.7568, 0.1083, 0.8056], ["Ti", 0.0941, 0.6442, 0.7673], ["Ti", 0.9951, 0.6167, 0.8386], ["Ti", 0.7179, 0.64, 0.831], ["O", 0.9563, 0.7521, 0.9215], ["O", 0.2771, 0.4354, 0.8371], ["O", 0.6809, 0.2049, 0.6967], ["O", 0.713, 0.8355, 0.6479], ["Ti", 0.6371, 0.8003, 0.8807], ["O", 0.6809, 0.8628, 0.9585], ["O", 0.347, 0.8421, 0.9163], ["O", 0.149, 0.6421, 0.694], ["O", 0.7751, 0.9311, 0.8563], ["O", 0.703, 0.7331, 0.9104], ["O", 0.6125, 0.926, 0.9043], ["Ti", 0.4509, 0.8364, 0.7724], ["O", 0.0097, 0.9938, 0.6489], ["O", 0.5781, 0.6186, 0.8567], ["Ti", 0.6956, 0.9127, 0.8085], ["Ti", 0.3789, 0.5189, 0.8689], ["O", 0.1208, 0.2796, 0.742], ["Ti", 0.2228, 0.2407, 0.8315], ["O", 0.2623, 0.7747, 0.7782], ["O", 0.9785, 0.7966, 0.6952], ["Be", 0.9246, 0.0332, 0.8723], ["Ti", 0.6017, 0.5578, 0.9328], ["O", 0.1168, 0.2073, 0.7994], ["O", 0.712, 0.6716, 0.6952], ["Ti", 0.5287, 0.0305, 0.6899], ["O", 0.8334, 0.1334, 0.741], ["O", 0.8932, 0.0052, 0.6955], ["Be", 0.6852, 0.3108, 0.93], ["O", 0.5086, 0.0012, 0.6516], ["Ti", 0.7544, 0.9486, 0.7277], ["O", 0.9859, 0.9972, 0.9591], ["O", 0.0095, 0.588, 0.9648], ["O", 0.6547, 0.4465, 0.9193], ["O", 0.6055, 0.923, 0.7081], ["O", 0.9612, 0.5706, 0.7984], ["Ti", 0.8524, 0.6972, 0.7273], ["Ti", 0.0071, 0.431, 0.8951], ["O", 0.5147, 0.3754, 0.6953], ["O", 0.2211, 0.8583, 0.9609], ["O", 0.1296, 0.5112, 0.7495], ["O", 0.8343, 0.5145, 0.6929], ["Be", 0.2985, 0.1022, 0.7151], ["O", 0.8198, 0.8276, 0.7408], ["O", 0.4578, 0.484, 0.9613], ["O", 0.2915, 0.0586, 0.9072], ["O", 0.503, 0.9668, 0.9635], ["O", 0.4163, 0.6952, 0.7468], ["Ti", 0.8753, 0.8442, 0.9329], ["Ti", 0.9805, 0.3215, 0.737], ["O", 0.929, 0.9993, 0.9064], ["Ti", 0.8329, 0.822, 0.6705], ["O", 0.0742, 0.143, 0.8612], ["O", 0.1974, 0.2467, 0.9199], ["O", 0.2952, 0.4735, 0.6987], ["Ti", 0.7094, 0.1412, 0.771], ["Ti", 0.2339, 0.1598, 0.887], ["O", 0.1286, 0.3266, 0.9608], ["O", 0.5138, 0.4971, 0.6497], ["O", 0.8737, 0.671, 0.8508], ["Ti", 0.6752, 0.4997, 0.6754], ["O", 0.2891, 0.6089, 0.6473], ["Ti", 0.2114, 0.7146, 0.9388], ["O", 0.3446, 0.219, 0.6475], ["Ti", 0.0239, 0.6782, 0.6739], ["Ti", 0.2833, 0.4439, 0.9333], ["O", 0.7395, 0.3759, 0.9616], ["Ti", 0.4248, 0.1364, 0.7807], ["Ti", 0.7637, 0.4462, 0.7796], ["O", 0.1343, 0.7965, 0.6476], ["O", 0.8308, 0.1423, 0.9573], ["Ti", 0.8187, 0.3231, 0.6727], ["O", 0.0165, 0.7148, 0.7455], ["O", 0.9818, 0.3504, 0.6984], ["O", 0.4445, 0.5154, 0.9097], ["O", 0.9625, 0.2492, 0.9061], ["O", 0.3827, 0.1528, 0.9624], ["O", 0.2896, 0.617, 0.9578], ["O", 0.985, 0.467, 0.8579], ["Ti", 0.2381, 0.249, 0.7681], ["O", 0.0677, 0.6064, 0.9127], ["O", 0.3548, 0.325, 0.8712], ["Ti", 0.6543, 0.0045, 0.9413], ["O", 0.838, 0.6705, 0.6484], ["O", 0.5105, 0.0236, 0.7607], ["O", 0.6671, 0.923, 0.7674], ["O", 0.4427, 0.7212, 0.8756], ["O", 0.4379, 0.9598, 0.8659], ["O", 0.1488, 0.3047, 0.6538], ["Ti", 0.8834, 0.5578, 0.936], ["Ti", 0.0606, 0.1297, 0.6763], ["O", 0.2123, 0.4823, 0.9003], ["O", 0.6175, 0.2569, 0.7817], ["O", 0.8344, 0.205, 0.6488], ["O", 0.3772, 0.0089, 0.8079], ["O", 0.1612, 0.7657, 0.8423], ["O", 0.6947, 0.368, 0.6491], ["O", 0.7782, 0.6544, 0.9594], ["O", 0.5854, 0.148, 0.9256], ["O", 0.9994, 0.4981, 0.6508], ["O", 0.6844, 0.491, 0.8103], ["Be", 0.4437, 0.8606, 0.8893], ["O", 0.7564, 0.7856, 0.8072], ["Ti", 0.3717, 0.3522, 0.6723], ["Ti", 0.1672, 0.5115, 0.6742], ["Ti", 0.3067, 0.951, 0.8444], ["O", 0.2501, 0.0814, 0.8494], ["O", 0.2114, 0.1599, 0.697], ["O", 0.8557, 0.3443, 0.7631], ["O", 0.3823, 0.037, 0.704], ["Ti", 0.3962, 0.0411, 0.9364], ["O", 0.3552, 0.2399, 0.8008], ["Ti", 0.3001, 0.5132, 0.7379], ["O", 0.8409, 0.3967, 0.9133], ["O", 0.5098, 0.8204, 0.8099], ["O", 0.3002, 0.132, 0.7497], ["O", 0.3677, 0.4307, 0.7616]]}, "definitions": "The barrier for holes is the channel's valence edge less the insulator's, and that for electrons is the insulator's conduction edge less the channel's. By our own rule, the glass's valence edge passes over one filled level for every 20 anions, which in oxides usually puts it 0.2 to 0.7 eV under the highest, and with nitrogen can put it further. Its conduction edge passes over up to as many empty levels that are spread over fewer than ten atoms.", "run_times": ["r²SCAN and HSE06 on the channel's crystal (4 atoms): 11 s on 16 vCPUs (Intel Xeon).", "melt, quench and vibrations of the glass with PET-MAD, 6 runs (107 atoms): 1,165 to 1,491 s each on 4 vCPUs (Intel Xeon).", "r²SCAN relaxation of the glass in the DFT code, 6 runs (107 atoms): 322 to 724 s each on 16 vCPUs (Intel Xeon).", "levels of the glass in the DFT code, once with HSE06 and twice with dielectric-dependent PBE0, 6 runs (107 atoms): 495 to 967 s each on 16 vCPUs (Intel Xeon).", "melt and quench of the insulator on the channel with PET-MAD, 10 runs (290 atoms): 1,353 to 1,752 s each on 16 vCPUs (AMD EPYC).", "r²SCAN relaxation of the stack in the DFT code, 10 runs (380 atoms): 423 to 1,025 s each on 16 vCPUs (Intel Xeon)."]}